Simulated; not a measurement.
{"formula": "Mg2ZnP2", "space_group": "P3m1", "property": "point defect", "of": {"defect": "Al on Mg's site", "site": ["Mg", "1a", 0, 0, 0]}, "method": {"name": "r²SCAN supercell at one k-point, searched from several starting structures in PBEsol, corrected for its size, and set against HSE06's band edges", "program": "VASP 6.6.1, with our DFT code for the band edges and the permittivity, and pydefect 0.10.1 for the correction"}, "notes": ["Charges from +1 to −1 were calculated, in a supercell of 50 atoms whose images lie 9.6 Å apart. There, at one mean-value k-point, away from Γ, VASP relaxed twelve defect structures with PBEsol, and then, with r²SCAN, the best at each charge that the defect held. A relaxation stops, often at its first step in the second functional, once it is predicted to gain under 4 meV more in the first or 8 meV in the second, and that gain is counted. One that runs out of steps may have up to 50 meV left. The size correction (after Kumagai and Oba) uses a static permittivity of 22 to 26 by axis. Of two sites it is on the one that is lowest at a charge of +1, by 1.11 eV in PBEsol. Its other charges were started only there, and on another site its levels may differ.", "Only the nearest neighbours are listed, so longer bonds may be left out.", "The remaining notes are on the crystal's structure and ground state.", "The gap in r²SCAN is typically 20 to 30% too narrow, by our tests."], "structure": {"cell": {"a": 4.015, "c": 6.551}, "sites": [["Mg", "1a", 0, 0, 0], ["Mg", "1b", "1/3", "2/3", 0.3596], ["Zn", "1c", "2/3", "1/3", 0.7272], ["P", "1a", 0, 0, 0.6099], ["P", "1c", "2/3", "1/3", 0.1335]], "relaxed_in": "r²SCAN", "starting_structure": "a calculated one from the Materials Project"}, "values": {"host_band_gap_eV": 1.65, "stable_charges": [1, 0], "transition_levels": [{"charges": "+1/0", "above_valence_band_eV": 1.64, "below_conduction_band_eV": 0.01, "kind": "shallow donor"}], "formation_energy_with_fermi_level_at_valence_band_top_eV": {"+1": -0.66, "0": 0.99, "-1": 3.1}, "formation_energy_with_fermi_level_in_mid_gap_eV": 0.17, "growth_for_these_energies": {"favours_the_defect": "most", "chemical_potentials_from_elements_at_0_K_eV": {"Al": -0.7, "Mg": -0.84}, "in_equilibrium_with": ["the phases into which the crystal would decompose, in its place", "elemental Zn", "solid Mg₃P₂ from the Materials Project", "solid MgZn₂P₂ (structure by analogy)", "solid AlP from the Materials Project"]}}, "ground_state": {"method": "r²SCAN", "program": "our DFT code", "energy_above_hull_meV_per_atom": 15, "magnetic_order": "none"}, "notes_on_the_results": {"notes": ["Aligned by the mean electrostatic potential, HSE06's valence-band top lies 0.27 eV below r²SCAN's, and its conduction-band bottom 0.02 eV above r²SCAN's, whose gap is 1.36 eV with the supercell's settings. Unless it is said below, a deep level stays put while those edges move, so its depth changes by that edge's shift.", "The level (+1/0) is shallow: no deeper state of its electron was found by a search that began in PBEsol, and a hydrogen-like model with a calculated band mass of 0.27 free-electron masses binds it by under 0.01 eV. No negative state was found to be stable in the gap (though the crossing (+1/−1) lies only 0.23 eV inside the conduction band).", "At a charge of +1, it has 4 P at 2.36 to 2.42 Å and 3 Zn at 2.95 Å, where Mg had 4 P at 2.48 to 2.56 Å and 3 Zn at 2.93 Å.", "At a charge of −1 it or the atoms near it can rearrange, but the best such structure that was found misses being stable by 0.46 eV where it comes nearest: it has 3 P at 2.38 to 2.41 Å and 2 Zn at 2.53 to 3.11 Å, where Mg had 4 P at 2.48 to 2.56 Å and 3 Zn at 2.93 Å (of which 1 Zn is now 3.18 Å away and 1 P is now 3.13 Å away), and lies 0.5 Å off the site.", "These energies put the crystal 15 meV per atom above its competing phases of other formulas, which is within the functional's error, so it is taken as level with them, which narrows the chemical potentials' range or fixes them.", "At a charge of −1 the extra electrons spread widely from each of the search's usual starting structures that settled in PBEsol, whose conduction band lies too low. So four distorted starting structures were relaxed again at a k-point where that band lies 0.62 eV higher. The lowest structure that kept those electrons localised was relaxed in r²SCAN at the usual k-point, and kept them there too.", "With the Fermi level less than 0.66 eV above the valence-band top its energy is below zero, so it would form until it had pushed the Fermi level back."], "on_the_method": {"known_error": "Twenty donors' levels were 0.15 eV from measured ones on average, but the seven deeper than 0.1 eV were 0.4 off and the worst 1.4; formation energies were 0.5 eV off for Schottky and Frenkel pairs, nearly all in halides, and a like calculation of neutral oxygen vacancies was 0.8 eV off."}}, "run_times": {"this_property": ["Our DFT code, r²SCAN single point (5 atoms, 144 k-points): 5 s on 4 vCPUs (AMD EPYC).", "Our DFT code, HSE06 single point with band energies (5 atoms, 196 k-points, bands at 3 k-points): 33 s on 16 vCPUs (AMD EPYC).", "Our DFT code, r²SCAN single point with band energies (5 atoms, 243 k-points, bands at 4 k-points): 6 s on 4 vCPUs (AMD EPYC).", "Our DFT code, r²SCAN DFPT Γ-point phonons, permittivity and Born charges with their ground state (5 atoms, 196 k-points, 600-point k-mesh for the density and further k-points of its own for the field's response): 52 s on 4 vCPUs (AMD EPYC 9R45).", "pydefect, finite-size charge corrections, 12 runs: 2 to 3 s each on 4 vCPUs (AMD EPYC), summing to 32 s.", "Its runs, timed or not, include those on the perfect crystal, and any on an element, but not those behind its hull of competing phases."]}}